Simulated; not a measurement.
{"formula": "HfCo4Cu", "space_group": "F-43m", "property": "magnetocrystalline anisotropy and orbital moments", "method": {"name": "r²SCAN with spin–orbit coupling, by second variation with a local stand-in for r²SCAN's exchange–correlation kernel in the spins' response", "program": "dft", "known_error": "We haven't tested its orbital moments against measurements."}, "notes": ["Orbital moments are means over a site's atoms, within atomic spheres, in second variation, and positive where parallel to the atom's spin.", "The finest k-mesh has 512 points, with 54 empty bands and a smearing of 0.1 eV.", "The remaining notes are on the crystal's structure and ground state.", "r²SCAN puts the magnetic metals Cr, Fe and Co too low in energy beside many of their compounds, so one that has been made can seem unstable, most of all where that element is among its competing phases.", "r²SCAN can give a metal moments that are too large, or that the real one lacks, and can choose the wrong order."], "values": {"anisotropy_constant_MJ_per_m3": null, "spin_magnetisation_T": 0.89, "orbital_moments_μB": {"spins along a": {"Hf": -0.025, "Co": 0.088, "Cu": 0.005}}}, "structure": {"cell": {"a": 6.709}, "sites": [["Hf", "4a", 0, 0, 0], ["Co", "16e", 0.625, 0.625, 0.625], ["Cu", "4c", 0.25, 0.25, 0.25]], "relaxed_in": "r²SCAN", "starting_structure": "a calculated one from the Alexandria database"}, "ground_state": {"method": "r²SCAN", "program": "dft", "energy_above_hull_meV_per_atom": 57, "magnetic_order": "ferromagnetic"}, "notes_on_the_results": {"notes": ["Spin–orbit coupling is added to the collinear state by second variation. In r²SCAN the spin moments within atomic spheres are Hf −0.35, Co 1.72, Cu −0.05 μB.", "The crystal and its order are cubic, so to second order in the coupling no direction is favoured. The fourth-order constant that is left isn't calculated. In a metal it is usually some hundredths of a MJ/m³, but can be much more where an atom has a large orbital moment."]}, "run_times": {"this_property": ["r²SCAN single point with force-theorem magnetic anisotropy (6 atoms, 8×8×8 k-mesh, spin-polarised): 46 s on 4 vCPUs (AMD EPYC)."]}}